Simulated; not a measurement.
{"formula": "Ni3Cu", "space_group": "Pm-3m", "property": "dilute substitutional solute", "of": {"solute": "Si"}, "method": {"name": "r²SCAN supercell, relaxed in a fixed cell and corrected for its strain", "program": "dft", "known_error": "In pure non-magnetic metals, plain r²SCAN missed 22 measured heats of solution by 0.13 eV on average and up to 0.5, 32 changes of volume by 0.6 Å³ and up to 3.8, with transition metals' the worst, and 18 bindings with a vacancy by 0.07 eV and up to 0.2, and all three heats at saturation were 0.3 to 0.7 eV too high; no compound was checked; no magnet was checked in this functional."}, "notes": ["One atom of Si took the place of one of Cu or Ni in a ferromagnetic supercell of 64 atoms that repeats every 9.9 Å, and the atoms were relaxed in the fixed cell. Each of two unlike sites was calculated.", "No site between the atoms was calculated. Each relaxation kept its starting symmetry, so a lower form with less would have been missed. Zero-point motion and the entropy of vibrations are left out.", "The remaining notes are on the crystal's structure and ground state.", "r²SCAN can give a metal moments that are too large, or that the real one lacks, and can choose the wrong order."], "caution": "The crystal's structure or ground state is in some doubt; see the notes after the results.", "values": {"replaces": "Cu", "heat_of_solution_from_its_element_eV": -1.86, "chemical_potential_of_the_replaced_atom_for_that_heat_from_its_element_eV": 0.0, "heat_of_solution_at_saturation_eV": -0.11, "change_of_volume_Å3_per_solute_atom": -1.3}, "structure": {"cell": {"a": 3.497}, "sites": [["Ni", "3c", 0, 0.5, 0.5], ["Cu", "1a", 0, 0, 0]], "relaxed_in": "r²SCAN", "starting_structure": "an ordered model of a disordered alloy, made by putting other elements into a structure from the Materials Project or the Crystallography Open Database and relaxing it with the learned potential PET-OMat"}, "ground_state": {"method": "r²SCAN", "program": "dft", "energy_above_hull_meV_per_atom": 54, "magnetic_order": "ferromagnetic"}, "notes_on_the_results": {"notes": ["Its heat of solution on Cu is −1.86 eV, counted from Si (space group Fd-3m), so dissolving it gives off heat. That is for the growth of the host that favours the solute most, with a chemical potential, counted from the element at 0 K, of 0.00 eV for Cu, in equilibrium with elemental Ni. It would be −1.31 eV on Ni, in the growth that favours each. At saturation the heat on Cu is −0.11 eV, with chemical potentials, counted from the elements at 0 K, of −1.75 eV for Si and 0.00 eV for Cu, in equilibrium with solid Ni₃Si from the Materials Project. With little or no cost even then, it may dissolve far beyond the dilute limit, or form a compound that isn't listed. The host lies 54 meV per atom above its competing phases, which set the chemical potentials. Its own atoms' are on average that much higher, and one element's may be several times that, which would shift the heats.", "Relaxing moves the nearest atoms: 12 Ni by 0.02 Å inwards on average. By the cell's stress and the host's bulk modulus, each atom of Si would shrink the crystal by 1.3 Å³, or 12% of a mean atom's volume. The Si has next to no moment. It changes the crystal's net moment by −1.23 μB.", "The remaining notes are on the crystal's structure and ground state.", "Another structure of this formula, one from Alexandria in space group R-3m, lies 28 meV per atom below the crystal."]}, "run_times": {"this_property": ["Choice of a supercell: 2 s on 16 vCPUs (Intel Xeon).", "r²SCAN single point, 3 runs (4 atoms, 3,456 k-points, spin-polarised): 11 to 12 s each on 4 vCPUs, summing to 35 s.", "r²SCAN single point, 2 runs (64 atoms, 6×6×6 k-mesh, spin-polarised): 2.2 to 3.5 min each on 16 vCPUs (AMD EPYC).", "r²SCAN relaxation in a fixed cell, 4 runs (64 atoms, 3×3×3 k-mesh, spin-polarised, 4 steps): 43 to 76 s each on 16 vCPUs (AMD EPYC), summing to 4.0 min.", "Together these used 2.6 vCPU-hours.", "Its runs, timed or not, include those on the perfect crystal, but not any shared ones behind its elements' energies and its competing phases."]}}